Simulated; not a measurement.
{"formula": "CaCo2Mn4O12", "space_group": "P1", "property": "Bader charges", "method": {"name": "r²SCAN+U+rVV10 (U = 2.3 eV on Co and 1.7 eV on Mn), with Bader's analysis of the density", "program": "our DFT code", "known_error": "In our tests on over 100 crystals, our DFT code's and VASP's mean charges of an element differed by 0.01 e in the median, and by about 0.3 e at most, in perchlorates, where our DFT code's match a calculation with all the electrons."}, "notes": ["Sites are numbered by element in the order of the structure's list, and are given only where an element's atoms differ by 0.05 e or more.", "A Bader charge is not an oxidation state: in a salt it's usually smaller, and in an alloy it also counts how the atoms share the space.", "Our own script averages the atoms' charges, and gives any maximum of the density on a bond between two like atoms of a non-metal or metalloid to those atoms.", "The remaining notes are on the crystal's structure and ground state.", "In our tests on oxides, the gap in r²SCAN with a U missed measured ones by 0.5 eV on average, and was about as often too wide as too narrow.", "r²SCAN+U+rVV10 can choose the wrong magnetic order, or give one to a crystal that really has none."], "caution": "The crystal's structure or ground state is in some doubt; see the notes after the results.", "structure": {"cell": {"a": 4.897, "b": 4.9, "c": 10.028, "alpha": 80.64, "beta": 84.84, "gamma": 59.98}, "sites": [["Ca", "1a", 0.0059, 0.0043, -0.0018], ["Co", "1a", 0.3348, 0.7696, 0.7226], ["Co", "1a", 0.6769, 0.9152, 0.2735], ["Mn", "1a", 0.0118, 0.2484, 0.2783], ["Mn", "1a", 0.3464, 0.579, 0.2783], ["Mn", "1a", 0.6653, 0.1059, 0.718], ["Mn", "1a", 0.9998, 0.4408, 0.718], ["O", "1a", 0.0167, 0.615, 0.1722], ["O", "1a", 0.0092, 0.8842, 0.3704], ["O", "1a", 0.3359, 0.4685, 0.6253], ["O", "1a", 0.3278, 0.0742, 0.8239], ["O", "1a", 0.3399, 0.9478, 0.1716], ["O", "1a", 0.3424, 0.2174, 0.3709], ["O", "1a", 0.6695, 0.802, 0.6253], ["O", "1a", 0.6718, 0.3974, 0.8246], ["O", "1a", 0.6839, 0.2804, 0.1723], ["O", "1a", 0.6759, 0.5506, 0.3709], ["O", "1a", 1.0023, 0.1355, 0.6258], ["O", "1a", 0.9951, 0.7417, 0.824]], "relaxed_in": "r²SCAN+U+rVV10 (U = 2.3 eV on Co and 1.7 eV on Mn)", "starting_structure": "a calculated one from the Alexandria database"}, "values": {"mean_charges_e": {"Ca": 1.65, "Co": 1.49, "Mn": 1.98, "O": -1.05}, "charges_of_unlike_sites_e": {"O1": -1.14, "O2": -0.95, "O3": -0.96, "O4": -1.14, "O5": -1.13, "O6": -0.96, "O7": -0.96, "O8": -1.13, "O9": -1.14, "O10": -0.96, "O11": -0.95, "O12": -1.14}, "mean_basin_volumes_Å3": {"Ca": 12.9, "Co": 7.3, "Mn": 6.7, "O": 12.6}}, "ground_state": {"method": "r²SCAN+U+rVV10", "program": "our DFT code", "energy_above_hull_meV_per_atom": 56, "magnetic_order": "ferromagnetic", "kind_of_order_is_decided_in_this_method": false}, "notes_on_the_results": {"notes": ["The remaining notes are on the crystal's structure and ground state.", "The crystal's relaxation moved far from the starting structure.", "The magnetic order is undecided, since the lowest states are too close to rank with confidence."]}, "run_times": {"this_property": ["Our DFT code, r²SCAN+U+rVV10 single point with Bader charges (19 atoms, 256 k-points, spin-polarised): 2.7 min on 16 vCPUs (AMD EPYC)."]}}